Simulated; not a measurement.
{"formula": "CsSbClF3", "space_group": "I-42m", "property": "Seebeck coefficient against doping and temperature", "of": {"carriers": "electrons"}, "method": {"name": "Boltzmann equation at a constant relaxation time, on r²SCAN's bands with spin–orbit coupling", "program": "The DFT code and BoltzTraP2 26.3.1", "known_error": "In our only tests with gaps over 1 eV in r²SCAN, on three oxides and TiCoSb, whose gaps reach 2.2 eV, it fell short of all 14 measured coefficients, typically by a third."}, "notes": ["BoltzTraP2 interpolated the bands from 57 k-points that symmetry leaves distinct, and misses further points near the edges by about 1 meV.", "Each mass is that of one parabolic band with as many electrons and the same conductivity or Seebeck coefficient.", "While one sign of carrier conducts, the coefficient depends on how the relaxation time changes with energy, and not on its length. The second set of values has scattering in proportion to the density of states, which in doped crystals missed measurements by more, nearly always falling short, and sometimes had the wrong sign.", "The highest power factor is sought among the dopings of 10¹⁷ to 10²¹ per cm³ that give the coefficient the carriers' own sign, and leave the Fermi level within 0.5 eV of the gap.", "Doping only moves the Fermi level in the static crystal's bands, which is crude at 10²¹ per cm³. Phonon drag and polarons are left out, and whether the crystal can be so doped or so heated isn't calculated.", "The remaining notes are on the crystal's structure and ground state.", "The gap of a halide in r²SCAN is typically 25 to 35% too narrow, by our tests.", "With spin–orbit coupling a gap in r²SCAN is usually too narrow, so it needn't be nearer the real one than the gap without."], "caution": "Some of these results are doubtful; see the notes after them.", "values": {"net_doping_per_cm3": [1e+18, 1e+19, 1e+20, 1e+21], "seebeck_coefficient_microvolt_per_K": {"300 K": [-668, -470, -274, -88], "600 K": [-724, -526, -327, -125], "900 K": [-751, -553, -354, -153]}, "seebeck_coefficient_with_scattering_by_density_of_states_microvolt_per_K": {"300 K": [-642, -445, -255, -113], "600 K": [-729, -531, -334, -136], "900 K": [-752, -553, -354, -148]}, "seebeck_coefficient_by_axis_microvolt_per_K": {"a": {"300 K": [-670, -471, -275, -89], "600 K": [-725, -526, -328, -125], "900 K": [-752, -553, -354, -153]}, "c": {"300 K": [-613, -415, -220, -38], "600 K": [-688, -490, -293, -117], "900 K": [-732, -534, -336, -148]}}, "conductivity_over_relaxation_time_1e18_per_ohm_m_s": {"300 K": [0.014, 0.14, 1.4, 13], "600 K": [0.013, 0.13, 1.3, 12], "900 K": [0.012, 0.12, 1.2, 12]}, "conductivity_over_relaxation_time_by_axis_1e18_per_ohm_m_s": {"a": {"300 K": [0.021, 0.21, 2.0, 20], "600 K": [0.019, 0.19, 1.9, 18], "900 K": [0.018, 0.18, 1.8, 17]}, "c": {"300 K": [0.00077, 0.0076, 0.07, 0.37], "600 K": [0.00049, 0.0049, 0.047, 0.35], "900 K": [0.0004, 0.004, 0.039, 0.34]}}, "fermi_level_above_the_conduction_band_bottom_eV": {"300 K": [-0.14, -0.08, -0.02, 0.08], "600 K": [-0.33, -0.21, -0.08, 0.07], "900 K": [-0.53, -0.35, -0.17, 0.05]}, "conductivity_mass_in_electron_masses": {"300 K": [2.0, 2.0, 2.0, 2.1], "600 K": [2.1, 2.1, 2.2, 2.3], "900 K": [2.3, 2.3, 2.3, 2.4]}, "seebeck_mass_in_electron_masses": {"300 K": [3.9, 3.9, 3.8, 3.1], "600 K": [3.0, 3.0, 2.9, 2.4], "900 K": [2.5, 2.5, 2.4, 2.1]}, "highest_power_factor_over_relaxation_time_1e10_W_per_m_K2_s": {"300 K": 14, "600 K": 22, "900 K": 28}, "doping_at_that_power_factor_per_cm3": {"300 K": 4e+20, "600 K": 5e+20, "900 K": 7e+20}, "seebeck_coefficient_at_that_power_factor_microvolt_per_K": {"300 K": -162, "600 K": -183, "900 K": -183}, "gap_of_these_bands_eV": 3.96}, "structure": {"cell": {"a": 9.898, "c": 11.705}, "sites": [["Cs", "4d", 0, 0.5, 0.25], ["Cs", "4e", 0, 0, 0.1964], ["Sb", "8i", 0.2105, 0.2105, 0.459], ["Cl", "8f", 0.2912, 0, 0], ["F", "8i", 0.2209, 0.2209, 0.8148], ["F", "16j", 0.0316, 0.2243, 0.3829]], "relaxed_in": "r²SCAN", "starting_structure": "a measured one from the Crystallography Open Database"}, "ground_state": {"method": "r²SCAN", "program": "dft", "energy_above_hull_meV_per_atom": 0, "magnetic_order": "none"}, "notes_on_the_results": {"notes": ["The bands have a gap of 3.96 eV, against a gap of 4.10 eV without spin–orbit coupling.", "Within 0.3 eV of their bottom, the conduction bands have minima at Γ (one valley) and at the zone-boundary point k = (0, 0, 1) (one valley, 0.14 eV higher). Here k is in the reciprocal axes of the conventional cell. Valleys with a barrier of under 15 meV between them count as one.", "The values without an axis are for grains of all orientations side by side. It can conduct under 5% as well along c as it does at best, so the coefficient there is of little use."]}, "run_times": {"this_property": ["r²SCAN+SOC single point with band energies, 3 runs (24 atoms, 16 k-points): from 39 s (bands at 13 k-points) to 2.2 min (bands at 56 k-points) on 16 vCPUs (Intel Xeon), summing to 3.8 min.", "BoltzTraP2, band interpolation and Boltzmann transport (24 atoms, 18 bands, 57 irreducible k-points): 3 s on 4 vCPUs (AMD EPYC).", "BoltzTraP2, band interpolation and search for valleys (24 atoms, 18 bands, 57 irreducible k-points): 2 s on 4 vCPUs (AMD EPYC).", "Together these used 61 vCPU-minutes."]}}